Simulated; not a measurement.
{"formula": "LaTeCl", "space_group": "Pnma", "property": "band gap under pressure", "method": {"name": "r²SCAN+rVV10, from cells of slightly less and more volume with the shape and atoms relaxed, at 0 K", "program": "dft", "known_error": "In our tests of r²SCAN on nine mostly stiff crystals without moments, the gap's dE/d ln V was on average 1.0 eV from the measured one and its dE/dP 7 meV per GPa, though a soft crystal's error per GPa can be many times that."}, "notes": ["The slopes leave out spin–orbit coupling, which can change them.", "The remaining notes are on the crystal's structure and ground state.", "The gap in r²SCAN+rVV10 is typically 20 to 30% too narrow, by our tests.", "With spin–orbit coupling a gap in r²SCAN+rVV10 is usually too narrow, so it needn't be nearer the real one than the gap without."], "values": {"gap_slope_with_pressure_meV_per_GPa": -35.6, "gap_slope_with_log_volume_eV": 2.2, "least_direct_gap_slope_with_log_volume_eV": 2.2, "hydrostatic_bulk_modulus_GPa": 61.9}, "structure": {"cell": {"a": 7.963, "b": 4.523, "c": 9.409}, "sites": [["La", "4c", 0.2379, 0.25, 0.1311], ["Te", "4c", 0.4621, 0.25, 0.8311], ["Cl", "4c", 0.3649, 0.25, 0.4404]], "relaxed_in": "r²SCAN+rVV10", "starting_structure": "a calculated one from the Materials Project"}, "ground_state": {"method": "r²SCAN+rVV10", "program": "dft", "energy_above_hull_meV_per_atom": 0, "band_gap_eV": 1.18, "band_gap_with_spin_orbit_eV": 1.01, "magnetic_order": "none"}, "notes_on_the_results": {"notes": ["With 2% less and more volume (steps of 0.02 in ln V), and the shape and atoms relaxed, the pressure changes by +1.29 and −1.18 GPa, which is a bulk modulus of 61.9 GPa. Each 1% of volume changes a by 0.32%, b by 0.29% and c by 0.39%.", "The r²SCAN+rVV10 gap changes by −45 meV when squeezed and by +43 meV when stretched, so dE/d ln V is 2.20 eV and dE/dP is −35.6 meV per GPa.", "The gap stays direct, so the least direct gap has nearly the same slope."]}, "run_times": {"this_property": ["r²SCAN+rVV10 relaxation in a fixed cell, 6 runs (12 atoms, 108 k-points): from 8 s (1 step) to 21 s (2 steps) on 16 vCPUs, summing to 82 s.", "r²SCAN+rVV10 single point with band energies, 3 runs (12 atoms, 45 k-points, bands at 39 k-points): 6 to 9 s each on 16 vCPUs (AMD EPYC), summing to 23 s.", "Together these used 28 vCPU-minutes."]}}